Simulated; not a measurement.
{"material": "amorphous Ta₆₀Ba₄₀ oxide", "family": "optical oxide films and glasses", "design": {"base": "Ta", "second": "Ba", "second_percent": 40, "third": null, "third_percent": 0, "fourth": null, "fourth_percent": 0}, "nominal_atomic_percent": {"Ba": 13.79, "O": 65.52, "Ta": 20.69}, "method": "One cell of this glass, which learned potentials quenched from the melt and DFT then relaxed. One cell's values scatter about the glass's. Springs kept the hot anions from pairing. So fast a quench leaves more disorder than a real glass has, and the composition may really crystallise or unmix. VASP then calculated the cells in r²SCAN+rVV10 at one k-point, without spin. A cell counts as relaxed if no force is over 0.15 eV/Å. A learned potential proposes how the ions follow a strain or a field, and directions in which it slides are pinned. That can leave one cell's modulus a fifth too high. The moduli are Voigt's averages, an upper bound. Neighbours are counted within 1.32 times the cation's usual distance to its three nearest anions, and their means are over the cations. The mean bond length averages each kind of bond's median. The formation energy is from the elements' crystals and molecules, whose runs had their own cutoff and k-meshes, with no correction. The electrons' responses are plain r²SCAN's. The spectrum is of independent electrons on a finer mesh, with the empty bands raised by HSE06's shift. Tauc's line is fitted where α is 30,000 to 200,000 per cm, and no gap is given where it ends well below the cells' lowest transitions. The index is at 633 nm, from ε∞ in a finite field, with that spectrum's dispersion.", "check_against_measurements": {"summary": "Against measurements on dense films and bulk glasses of oxides and oxynitrides, this method's mean error, and its root-mean-square error in a change, were: density 1% low and 5% (45 cases); Young's modulus 18% low and 21% (29 cases); index 1% high and 3% (34 cases); dielectric constant κ 3% low and 37% (76 cases); Tauc gap 13% low and 23% (31 cases, and 1 with no value). Over amorphous materials of all sorts, they were 1% high and 2% for 50 bond lengths, and 1% high and 13% for 53 coordination numbers. No formation energy or thermal conductivity was compared.", "properties": {"density": {"bar": "met", "least_change_taken_as_resolved": "12%"}, "Young's modulus": {"bar": "missed, with an error in a change of 21% (23% among films), against a bar of 11% and 64% for predicting no change", "least_change_taken_as_resolved": "26%"}, "refractive index": {"bar": "missed, with an error in a change of 4.1% among films, against a bar of 3.5% and 19% for predicting no change", "least_change_taken_as_resolved": "7%"}, "dielectric constant κ": {"bar": "missed, with an error in a change of 37% (45% among films), against a bar of 15% and 90% for predicting no change", "least_change_taken_as_resolved": "57%"}, "Tauc gap": {"bar": "missed, with an error in a change of 23%, against a bar of 9% and 39% for predicting no change", "least_change_taken_as_resolved": "26%"}, "mean bond length": {"bar": "missed, with an error in a change of 2.7% among films, against a bar of 2% and 22% for predicting no change", "least_change_taken_as_resolved": "4%"}, "mean coordination number": {"bar": "missed, with an error in a change of 13% (15% among films), against a bar of 10% and 69% for predicting no change", "least_change_taken_as_resolved": "17%"}}}, "atoms_in_the_cell": {"Ba": 14, "O": 64, "Ta": 20}, "density_g_per_cm3": 6.606, "youngs_modulus_gpa": 55.005, "mean_coordination": 6.412, "mean_bond_length_angstrom": 2.365, "formation_energy_ev_per_atom": -3.189, "static_dielectric_constant": 12.719, "refractive_index": 1.902, "tauc_gap_ev": 5.139, "bulk_modulus_gpa": 54.458, "shear_modulus_gpa": 20.653, "electronic_dielectric_constant": 3.503, "hse06_gap_between_levels_at_gamma_ev": 4.67, "failures": [], "structure_from_the_learned_potential": {"cubic_cell_side_angstrom": 11.907, "positions_angstrom": {"Ba": [[0.848, 8.576, 2.075], [10.639, 7.279, 5.369], [0.185, 0.705, 10.281], [4.205, 1.128, 9.687], [0.319, 3.548, 3.094], [5.005, 0.694, 5.117], [8.999, 6.809, 9.167], [0.883, 4.858, 9.294], [4.828, 9.302, 2.974], [9.222, 9.327, 0.928], [5.221, 7.256, 7.479], [3.352, 6.684, 11.186], [10.39, 11.888, 4.726], [7.52, 3.238, 3.58]], "O": [[5.468, 1.927, 0.263], [7.869, 8.479, 7.44], [7.221, 10.062, 9.871], [6.227, 1.897, 7.314], [1.08, 0.123, 3.582], [0.775, 0.26, 6.207], [7.536, 0.608, 9.346], [8.412, 3.014, 8.152], [0.498, 6.158, 3.8], [5.256, 7.973, 0.637], [7.883, 1.04, 1.216], [9.961, 9.329, 9.885], [2.505, 4.466, 4.261], [1.304, 9.641, 9.325], [1.972, 3.909, 7.052], [9.836, 11.246, 2.302], [11.862, 0.642, 1.125], [6.838, 10.266, 0.973], [9.555, 11.728, 8.084], [5.132, 11.188, 11.383], [10.231, 4.664, 1.611], [10.329, 7.553, 2.562], [9.032, 9.461, 4.936], [2.537, 2.073, 2.142], [0.678, 7.321, 11.131], [7.853, 3.55, 11.528], [5.807, 3.321, 9.915], [6.626, 4.806, 1.509], [8.908, 5.388, 3.955], [10.322, 2.361, 11.828], [2.927, 7.513, 3.346], [2.174, 9.721, 6.761], [2.542, 10.633, 1.628], [11.702, 7.725, 8.4], [11.511, 2.63, 8.284], [11.788, 9.87, 11.846], [2.937, 2.024, 5.782], [0.419, 9.55, 4.541], [5.498, 0.16, 2.623], [9.03, 1.888, 6.061], [10.246, 5.026, 7.0], [1.331, 7.21, 6.136], [3.778, 5.942, 5.779], [10.353, 4.826, 10.253], [3.37, 10.778, 4.548], [5.824, 5.638, 11.101], [7.335, 11.516, 6.394], [11.582, 2.745, 5.718], [7.029, 5.482, 8.174], [7.415, 8.0, 11.215], [2.834, 3.382, 10.353], [8.683, 6.053, 0.28], [4.774, 8.604, 9.94], [7.534, 7.287, 2.224], [9.905, 2.004, 2.856], [4.12, 4.202, 0.677], [1.104, 3.999, 0.489], [9.527, 11.693, 11.25], [5.164, 3.334, 4.841], [4.79, 4.124, 7.437], [6.02, 9.016, 5.32], [2.726, 7.134, 8.595], [1.962, 1.307, 8.428], [2.28, 1.108, 11.737]], "Ta": [[3.68, 3.964, 5.764], [1.34, 2.081, 6.896], [11.877, 8.836, 10.34], [5.915, 3.803, 11.898], [7.943, 1.09, 7.566], [10.254, 3.215, 7.015], [2.183, 6.37, 4.577], [8.854, 10.981, 9.7], [7.59, 9.619, 6.041], [9.628, 4.097, 11.754], [1.638, 10.79, 5.169], [1.731, 0.366, 1.787], [5.907, 9.4, 11.115], [1.53, 8.247, 7.77], [6.761, 6.689, 0.539], [2.608, 3.03, 0.274], [6.21, 0.197, 0.968], [6.443, 3.751, 8.242], [9.887, 0.927, 1.367], [9.183, 6.169, 2.319]]}}, "structure_relaxed_by_dft": {"cubic_cell_side_angstrom": 11.817, "positions_angstrom": {"Ba": [[0.799, 8.475, 2.049], [10.558, 7.247, 5.384], [0.136, 0.755, 10.214], [4.126, 1.101, 9.609], [0.276, 3.477, 3.09], [4.991, 0.6, 5.113], [8.973, 6.764, 9.098], [0.905, 4.867, 9.174], [4.818, 9.194, 2.914], [9.19, 9.187, 0.916], [5.194, 7.17, 7.39], [3.298, 6.643, 11.127], [10.297, 11.774, 4.703], [7.52, 3.116, 3.568]], "O": [[5.368, 1.916, 0.273], [7.892, 8.326, 7.305], [7.135, 9.991, 9.674], [6.173, 1.881, 7.286], [1.057, 0.073, 3.517], [0.765, 0.242, 6.153], [7.487, 0.658, 9.332], [8.373, 3.014, 8.114], [0.469, 6.064, 3.786], [5.205, 7.954, 0.576], [7.801, 1.138, 1.279], [9.889, 9.297, 9.822], [2.507, 4.386, 4.173], [1.382, 9.565, 9.267], [1.97, 3.886, 6.957], [9.773, 11.106, 2.285], [11.777, 0.655, 1.107], [6.858, 10.223, 0.897], [9.525, 11.697, 8.071], [5.078, 11.123, 11.287], [9.98, 4.533, 1.709], [10.206, 7.44, 2.611], [8.934, 9.391, 4.802], [2.56, 2.034, 2.142], [0.616, 7.264, 11.069], [7.781, 3.584, 11.27], [5.653, 3.299, 9.846], [6.663, 4.751, 1.49], [8.75, 5.362, 4.063], [10.217, 2.355, 11.755], [2.89, 7.427, 3.216], [2.238, 9.682, 6.714], [2.569, 10.508, 1.559], [11.622, 7.721, 8.302], [11.42, 2.627, 8.234], [11.738, 9.862, 11.733], [2.939, 1.958, 5.756], [0.396, 9.428, 4.539], [5.451, 0.113, 2.621], [8.938, 1.915, 5.993], [10.212, 5.042, 6.994], [1.386, 7.16, 6.069], [3.79, 5.882, 5.656], [10.355, 4.831, 10.218], [3.35, 10.651, 4.452], [5.744, 5.611, 11.022], [7.329, 11.414, 6.381], [11.498, 2.718, 5.675], [6.996, 5.448, 8.163], [7.361, 7.969, 11.085], [2.767, 3.393, 10.306], [8.64, 6.068, 0.286], [4.71, 8.561, 9.788], [7.39, 7.25, 2.237], [9.855, 1.93, 2.893], [4.099, 4.225, 0.715], [1.109, 4.044, 0.594], [9.408, 11.606, 11.257], [5.162, 3.226, 4.787], [4.761, 4.145, 7.357], [5.931, 8.976, 5.294], [2.706, 7.03, 8.54], [1.916, 1.29, 8.389], [2.266, 1.105, 11.648]], "Ta": [[3.674, 3.897, 5.68], [1.319, 2.055, 6.834], [11.803, 8.797, 10.243], [5.876, 3.769, 11.806], [7.911, 1.104, 7.53], [10.169, 3.229, 6.974], [2.184, 6.295, 4.493], [8.761, 10.934, 9.663], [7.544, 9.522, 5.971], [9.536, 4.098, 11.669], [1.628, 10.689, 5.1], [1.754, 0.333, 1.726], [5.839, 9.353, 10.971], [1.566, 8.202, 7.699], [6.714, 6.663, 0.504], [2.598, 3.045, 0.329], [6.171, 0.21, 0.968], [6.377, 3.725, 8.204], [9.809, 0.889, 1.362], [9.006, 6.096, 2.398]]}}, "run_times": ["melt and quench on the learned potential PET-MAD-S 1.6 (with VASP's single points, to correct its pressure), 6 runs (96 to 98 atoms): 9,289 to 18,858 s each on 4 vCPUs (AMD EPYC, Intel Xeon).", "r²SCAN+rVV10 relaxation in VASP, 6 runs (96 to 98 atoms): 705 to 4,515 s each on 16 vCPUs (AMD EPYC).", "r²SCAN response to a field in VASP, 4 runs (96 to 98 atoms): 1,177 to 3,070 s each on 16 vCPUs (AMD EPYC, Intel Xeon).", "r²SCAN+rVV10 force constants in VASP, 4 runs (96 to 98 atoms): 784 to 995 s each on 16 vCPUs (AMD EPYC, Intel Xeon).", "r²SCAN+rVV10 elastic constants in VASP, 6 runs (96 to 98 atoms): 1,180 to 2,281 s each on 16 vCPUs (AMD EPYC, Intel Xeon).", "HSE06 levels in VASP, 4 runs (96 to 98 atoms): 273 to 617 s each on 16 vCPUs (AMD EPYC, Intel Xeon).", "r²SCAN optical spectrum in VASP, 4 runs (96 to 98 atoms): 810 to 1,081 s each on 16 vCPUs (AMD EPYC)."]}